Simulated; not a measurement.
{"series": "interstitial H in a stack of SiO₂ on relaxed Si₀.₂₅Ge₀.₇₅(001), by its depth at interface 1, relaxed Si₀.₂₅Ge₀.₇₅(001) under SiO₂", "what_changes": "its depth, and with it the local bonds and strain, and the potential of any built-in field, which in a glass is an accident of this small cell", "about": "These values are gathered from the members' own records, and the series may have further members that aren't given here. A pair of members is compared in the methods that have both. The methods disagree on it if two put it in opposite orders, each by more than any stated margin, and it's otherwise too close to tell if one is within that margin. Signs are counted likewise. A percentage is null where the mean size is within the margin. Agreement between methods doesn't show that they're right.", "quantities": [{"quantity": "the formation energy of charge 0, in eV, with atoms exchanged with their elements", "methods_and_checks": ["Plane-wave PAW DFT, with waves that fade out about a cutoff of 510 eV and end at 561, the one k-point (¼, ¼, ¼) and 0.01 eV of Gaussian smearing. The meta-GGA r²SCAN and the screened hybrid HSE06 each relaxed all the atoms, at a fixed lattice. Each cell is a periodic stack of 200 to 350 atoms or so, and a charge's images are corrected for in a model of layered dielectrics. Each charge has the lowest form that a search found near that site with the charge kept at the defect. Where a level lies outside the stack's gap, one of its charges is only metastable, and may lie several eV over a form that gives its carrier to the bands. A layer's band edges are calculated apart, in the same functional on a k-mesh, and lined up by the potential at its inner atoms. They are the bulk material's, and lack a thin layer's confinement, though a monolayer's are those of the lone sheet. A crystal's have r²SCAN's shift from spin–orbit coupling, which nothing else has, and a glass's lie in the tails of its bands. Against 10 measured levels of dangling bonds at Si and SiC under SiO₂, HSE06 was 0.58 eV off on average (28% of the gap). That failed our check, as it did no better between like cases than predicting no change. On Si its +1/0 levels were on average 0.31 eV too low (28%), and its 0/−1 levels 0.13 eV too high (12%). On SiC those of a C adatom over a second-layer C, which may not be the measured centre, were 2.01 eV too high (62%). Against 46 measured levels of main-group defects in bulk crystals, placed in the middle of such stacks' channels, HSE06 gave a value for 43, and was 0.13 eV off on average (7% of the gap). That missed our marks, but beat predicting no change between like cases. Against 24 measured levels of transition metals placed likewise, HSE06 was 0.18 eV off on average (13% of the gap). That passed our check. Against 9 measured levels in insulators, which are less surely assigned, HSE06 gave a value for 7, and was 0.54 eV off on average (8% of the insulator's calculated gap), mostly too low. That missed our marks, but beat predicting no change between like cases. Against 36 measured valence offsets at insulators, HSE06 was 0.73 eV off on average (36% of their size), mostly too low. That missed our marks, but beat predicting no change between like cases. HSE06's isotropic hyperfine couplings were a median of 22% from 9 measured ones. That missed our marks, but beat predicting no change between like cases. On SiO₂ on relaxed Si₀.₂₅Ge₀.₇₅(001): The alloy's order has two planes of pure Ge and two of half Ge in turn, which a trend with depth will follow."], "members": [{"member": "8.6 Å into the Si₀.₂₅Ge₀.₇₅ from interface 1, relaxed Si₀.₂₅Ge₀.₇₅(001) under SiO₂ (started beside Ge63)", "HSE06": 1.74, "HISS": 1.81, "r²SCAN": 1.64}, {"member": "3.3 Å into the Si₀.₂₅Ge₀.₇₅ from interface 1, relaxed Si₀.₂₅Ge₀.₇₅(001) under SiO₂ (started beside Ge83)", "note": "In HSE06's charge 0 one of the stack's own H atoms has left its bond (Ge100–H107), which makes another defect. Its energy and levels include that reaction.", "HSE06": 1.56, "HISS": 1.57, "r²SCAN": 1.47}, {"member": "1.3 Å into the Si₀.₂₅Ge₀.₇₅ from interface 1, relaxed Si₀.₂₅Ge₀.₇₅(001) under SiO₂ (started beside O179)", "HSE06": 1.27, "HISS": 1.24, "r²SCAN": 1.21}, {"member": "1.1 Å into the Si₀.₂₅Ge₀.₇₅ from interface 1, relaxed Si₀.₂₅Ge₀.₇₅(001) under SiO₂ (started beside Ge95)", "HSE06": 1.0, "HISS": 0.95, "r²SCAN": 0.92}, {"member": "1.1 Å into the Si₀.₂₅Ge₀.₇₅ from interface 1, relaxed Si₀.₂₅Ge₀.₇₅(001) under SiO₂ (started beside O143)", "HSE06": 1.0, "HISS": 0.95, "r²SCAN": 0.91}, {"member": "1.4 Å into the amorphous SiO₂ from interface 1, relaxed Si₀.₂₅Ge₀.₇₅(001) under SiO₂ (started beside O154)", "note": "In HSE06's charge −1 the defect's rebonding has left Ge100 short of a bond, about 4 Å away and 1.0 Å into the Si₀.₂₅Ge₀.₇₅ from interface 1, relaxed Si₀.₂₅Ge₀.₇₅(001) under SiO₂. A carrier on such an atom counts as staying at the defect, but the place given and the model of the images don't follow it there. In HSE06's charge +1, 0 and −1 one of the stack's own H atoms has left its bond (Ge100–H107) to form H₂, which makes another defect. Its energy and levels include that reaction.", "HSE06": 1.0, "HISS": 1.04, "r²SCAN": 0.91}, {"member": "5.7 Å into the amorphous SiO₂ from interface 2, relaxed Si₀.₂₅Ge₀.₇₅(001) under SiO₂ (started beside O153)", "note": "Its own record counts from the other face of Si₀.₂₅Ge₀.₇₅, whose edge differs by +0.04 eV in HSE06.", "HSE06": 2.39, "HISS": 2.36, "r²SCAN": 2.32}], "agreement": {"margin": 0.05, "all methods": {"on_each_member's_sign": {"agree": 7, "disagree": 0}, "on_each_pair's_order": {"agree": 18, "disagree": 0, "too_close_to_tell": 3}}, "HISS against HSE06": {"on_each_member's_sign": {"agree": 7, "disagree": 0}, "on_each_pair's_order": {"agree": 18, "disagree": 0, "too_close_to_tell": 3}, "mean_difference": -0.00571, "mean_absolute_difference_as_percent_of_the_mean_size": 2.8, "mean_absolute_difference_in_changes_between_members_as_percent_of_their_mean_size": 9.3}, "r²SCAN against HSE06": {"on_each_member's_sign": {"agree": 7, "disagree": 0}, "on_each_pair's_order": {"agree": 18, "disagree": 0, "too_close_to_tell": 3}, "mean_difference": -0.0829, "mean_absolute_difference_as_percent_of_the_mean_size": 5.8, "mean_absolute_difference_in_changes_between_members_as_percent_of_their_mean_size": 2.7}}}, {"quantity": "the level +1/0, in eV over the valence edge of Si₀.₂₅Ge₀.₇₅", "methods_and_checks": ["Plane-wave PAW DFT, with waves that fade out about a cutoff of 510 eV and end at 561, the one k-point (¼, ¼, ¼) and 0.01 eV of Gaussian smearing. The meta-GGA r²SCAN and the screened hybrid HSE06 each relaxed all the atoms, at a fixed lattice. Each cell is a periodic stack of 200 to 350 atoms or so, and a charge's images are corrected for in a model of layered dielectrics. Each charge has the lowest form that a search found near that site with the charge kept at the defect. Where a level lies outside the stack's gap, one of its charges is only metastable, and may lie several eV over a form that gives its carrier to the bands. A layer's band edges are calculated apart, in the same functional on a k-mesh, and lined up by the potential at its inner atoms. They are the bulk material's, and lack a thin layer's confinement, though a monolayer's are those of the lone sheet. A crystal's have r²SCAN's shift from spin–orbit coupling, which nothing else has, and a glass's lie in the tails of its bands. Against 10 measured levels of dangling bonds at Si and SiC under SiO₂, HSE06 was 0.58 eV off on average (28% of the gap). That failed our check, as it did no better between like cases than predicting no change. On Si its +1/0 levels were on average 0.31 eV too low (28%), and its 0/−1 levels 0.13 eV too high (12%). On SiC those of a C adatom over a second-layer C, which may not be the measured centre, were 2.01 eV too high (62%). Against 46 measured levels of main-group defects in bulk crystals, placed in the middle of such stacks' channels, HSE06 gave a value for 43, and was 0.13 eV off on average (7% of the gap). That missed our marks, but beat predicting no change between like cases. Against 24 measured levels of transition metals placed likewise, HSE06 was 0.18 eV off on average (13% of the gap). That passed our check. Against 9 measured levels in insulators, which are less surely assigned, HSE06 gave a value for 7, and was 0.54 eV off on average (8% of the insulator's calculated gap), mostly too low. That missed our marks, but beat predicting no change between like cases. Against 36 measured valence offsets at insulators, HSE06 was 0.73 eV off on average (36% of their size), mostly too low. That missed our marks, but beat predicting no change between like cases. HSE06's isotropic hyperfine couplings were a median of 22% from 9 measured ones. That missed our marks, but beat predicting no change between like cases. On SiO₂ on relaxed Si₀.₂₅Ge₀.₇₅(001): The alloy's order has two planes of pure Ge and two of half Ge in turn, which a trend with depth will follow."], "members": [{"member": "in charge +1, 8.6 Å into the Si₀.₂₅Ge₀.₇₅ from interface 1, relaxed Si₀.₂₅Ge₀.₇₅(001) under SiO₂; in charge 0, 8.6 Å into the Si₀.₂₅Ge₀.₇₅ from interface 1, relaxed Si₀.₂₅Ge₀.₇₅(001) under SiO₂ (started beside Ge63)", "note": "In HSE06 these two charges are never the lowest together.", "HSE06": 0.59, "HISS": 0.8, "TASK": 0.46}, {"member": "in charge +1, 3.5 Å into the Si₀.₂₅Ge₀.₇₅ from interface 1, relaxed Si₀.₂₅Ge₀.₇₅(001) under SiO₂; in charge 0, 3.3 Å into the Si₀.₂₅Ge₀.₇₅ from interface 1, relaxed Si₀.₂₅Ge₀.₇₅(001) under SiO₂ (started beside Ge83)", "note": "In HSE06 these two charges are never the lowest together. In HSE06's charge 0 one of the stack's own H atoms has left its bond (Ge100–H107), which makes another defect. Its energy and levels include that reaction.", "HSE06": 0.49, "HISS": 0.63, "TASK": 0.25, "r²SCAN": 0.26}, {"member": "in charge +1, 1.5 Å into the Si₀.₂₅Ge₀.₇₅ from interface 1, relaxed Si₀.₂₅Ge₀.₇₅(001) under SiO₂; in charge 0, 1.3 Å into the Si₀.₂₅Ge₀.₇₅ from interface 1, relaxed Si₀.₂₅Ge₀.₇₅(001) under SiO₂ (started beside O179)", "note": "In HSE06 these two charges are never the lowest together.", "HSE06": 0.3, "HISS": 0.44, "TASK": 0.16, "r²SCAN": 0.09}, {"member": "in charge +1, 1.5 Å into the Si₀.₂₅Ge₀.₇₅ from interface 1, relaxed Si₀.₂₅Ge₀.₇₅(001) under SiO₂; in charge 0, 1.1 Å into the Si₀.₂₅Ge₀.₇₅ from interface 1, relaxed Si₀.₂₅Ge₀.₇₅(001) under SiO₂ (started beside Ge95)", "note": "In HSE06 these two charges are never the lowest together.", "HSE06": 0.24, "TASK": -0.03, "r²SCAN": 0.01}, {"member": "in charge +1, 0.6 Å into the Si₀.₂₅Ge₀.₇₅ from interface 1, relaxed Si₀.₂₅Ge₀.₇₅(001) under SiO₂; in charge 0, 1.1 Å into the Si₀.₂₅Ge₀.₇₅ from interface 1, relaxed Si₀.₂₅Ge₀.₇₅(001) under SiO₂ (started beside O143)", "note": "In HSE06 these two charges are never the lowest together.", "HSE06": 0.29, "HISS": 0.38, "TASK": 0.03, "r²SCAN": 0.08}, {"member": "in charge +1, 0.8 Å into the amorphous SiO₂ from interface 1, relaxed Si₀.₂₅Ge₀.₇₅(001) under SiO₂; in charge 0, 1.4 Å into the amorphous SiO₂ from interface 1, relaxed Si₀.₂₅Ge₀.₇₅(001) under SiO₂ (started beside O154)", "note": "In HSE06's charge −1 the defect's rebonding has left Ge100 short of a bond, about 4 Å away and 1.0 Å into the Si₀.₂₅Ge₀.₇₅ from interface 1, relaxed Si₀.₂₅Ge₀.₇₅(001) under SiO₂. A carrier on such an atom counts as staying at the defect, but the place given and the model of the images don't follow it there. In HSE06's charge +1, 0 and −1 one of the stack's own H atoms has left its bond (Ge100–H107) to form H₂, which makes another defect. Its energy and levels include that reaction.", "HSE06": 0.04, "HISS": 0.13, "r²SCAN": -0.2}, {"member": "in charge +1, 5.4 Å into the amorphous SiO₂ from interface 1, relaxed Si₀.₂₅Ge₀.₇₅(001) under SiO₂; in charge 0, 5.7 Å into the amorphous SiO₂ from interface 2, relaxed Si₀.₂₅Ge₀.₇₅(001) under SiO₂ (started beside O153)", "note": "In HSE06 these two charges are never the lowest together. Its own record counts from the other face of Si₀.₂₅Ge₀.₇₅, whose edge differs by +0.04 eV in HSE06.", "HSE06": 0.88, "HISS": 0.96, "TASK": 0.46, "r²SCAN": 0.53}]}, {"quantity": "the formation energy of charge +1, in eV, with atoms exchanged with their elements and the Fermi level at the valence edge of Si₀.₂₅Ge₀.₇₅", "methods_and_checks": ["Plane-wave PAW DFT, with waves that fade out about a cutoff of 510 eV and end at 561, the one k-point (¼, ¼, ¼) and 0.01 eV of Gaussian smearing. The meta-GGA r²SCAN and the screened hybrid HSE06 each relaxed all the atoms, at a fixed lattice. Each cell is a periodic stack of 200 to 350 atoms or so, and a charge's images are corrected for in a model of layered dielectrics. Each charge has the lowest form that a search found near that site with the charge kept at the defect. Where a level lies outside the stack's gap, one of its charges is only metastable, and may lie several eV over a form that gives its carrier to the bands. A layer's band edges are calculated apart, in the same functional on a k-mesh, and lined up by the potential at its inner atoms. They are the bulk material's, and lack a thin layer's confinement, though a monolayer's are those of the lone sheet. A crystal's have r²SCAN's shift from spin–orbit coupling, which nothing else has, and a glass's lie in the tails of its bands. Against 10 measured levels of dangling bonds at Si and SiC under SiO₂, HSE06 was 0.58 eV off on average (28% of the gap). That failed our check, as it did no better between like cases than predicting no change. On Si its +1/0 levels were on average 0.31 eV too low (28%), and its 0/−1 levels 0.13 eV too high (12%). On SiC those of a C adatom over a second-layer C, which may not be the measured centre, were 2.01 eV too high (62%). Against 46 measured levels of main-group defects in bulk crystals, placed in the middle of such stacks' channels, HSE06 gave a value for 43, and was 0.13 eV off on average (7% of the gap). That missed our marks, but beat predicting no change between like cases. Against 24 measured levels of transition metals placed likewise, HSE06 was 0.18 eV off on average (13% of the gap). That passed our check. Against 9 measured levels in insulators, which are less surely assigned, HSE06 gave a value for 7, and was 0.54 eV off on average (8% of the insulator's calculated gap), mostly too low. That missed our marks, but beat predicting no change between like cases. Against 36 measured valence offsets at insulators, HSE06 was 0.73 eV off on average (36% of their size), mostly too low. That missed our marks, but beat predicting no change between like cases. HSE06's isotropic hyperfine couplings were a median of 22% from 9 measured ones. That missed our marks, but beat predicting no change between like cases. On SiO₂ on relaxed Si₀.₂₅Ge₀.₇₅(001): The alloy's order has two planes of pure Ge and two of half Ge in turn, which a trend with depth will follow."], "members": [{"member": "8.6 Å into the Si₀.₂₅Ge₀.₇₅ from interface 1, relaxed Si₀.₂₅Ge₀.₇₅(001) under SiO₂ (started beside Ge63)", "HSE06": 1.15, "HISS": 1.01, "r²SCAN": 1.29}, {"member": "3.5 Å into the Si₀.₂₅Ge₀.₇₅ from interface 1, relaxed Si₀.₂₅Ge₀.₇₅(001) under SiO₂ (started beside Ge83)", "note": "In HSE06's charge 0 one of the stack's own H atoms has left its bond (Ge100–H107), which makes another defect. Its energy and levels include that reaction.", "HSE06": 1.07, "HISS": 0.94, "r²SCAN": 1.21}, {"member": "1.5 Å into the Si₀.₂₅Ge₀.₇₅ from interface 1, relaxed Si₀.₂₅Ge₀.₇₅(001) under SiO₂ (started beside Ge95)", "HSE06": 0.77, "HISS": 0.61, "r²SCAN": 0.9}, {"member": "1.5 Å into the Si₀.₂₅Ge₀.₇₅ from interface 1, relaxed Si₀.₂₅Ge₀.₇₅(001) under SiO₂ (started beside O179)", "HSE06": 0.97, "HISS": 0.8, "r²SCAN": 1.12}, {"member": "0.6 Å into the Si₀.₂₅Ge₀.₇₅ from interface 1, relaxed Si₀.₂₅Ge₀.₇₅(001) under SiO₂ (started beside O143)", "HSE06": 0.71, "HISS": 0.57, "r²SCAN": 0.83}, {"member": "0.8 Å into the amorphous SiO₂ from interface 1, relaxed Si₀.₂₅Ge₀.₇₅(001) under SiO₂ (started beside O154)", "note": "In HSE06's charge −1 the defect's rebonding has left Ge100 short of a bond, about 4 Å away and 1.0 Å into the Si₀.₂₅Ge₀.₇₅ from interface 1, relaxed Si₀.₂₅Ge₀.₇₅(001) under SiO₂. A carrier on such an atom counts as staying at the defect, but the place given and the model of the images don't follow it there. In HSE06's charge +1, 0 and −1 one of the stack's own H atoms has left its bond (Ge100–H107) to form H₂, which makes another defect. Its energy and levels include that reaction.", "HSE06": 0.96, "HISS": 0.91, "r²SCAN": 1.11}, {"member": "5.4 Å into the amorphous SiO₂ from interface 1, relaxed Si₀.₂₅Ge₀.₇₅(001) under SiO₂ (started beside O153)", "note": "Its own record counts from the other face of Si₀.₂₅Ge₀.₇₅, whose edge differs by +0.04 eV in HSE06.", "HSE06": 1.51, "HISS": 1.4, "r²SCAN": 1.78}], "agreement": {"margin": 0.05, "all methods": {"on_each_member's_sign": {"agree": 7, "disagree": 0}, "on_each_pair's_order": {"agree": 18, "disagree": 0, "too_close_to_tell": 3}}, "HISS against HSE06": {"on_each_member's_sign": {"agree": 7, "disagree": 0}, "on_each_pair's_order": {"agree": 18, "disagree": 0, "too_close_to_tell": 3}, "mean_difference": -0.129, "mean_absolute_difference_as_percent_of_the_mean_size": 12.6, "mean_absolute_difference_in_changes_between_members_as_percent_of_their_mean_size": 14.4}, "r²SCAN against HSE06": {"on_each_member's_sign": {"agree": 7, "disagree": 0}, "on_each_pair's_order": {"agree": 20, "disagree": 0, "too_close_to_tell": 1}, "mean_difference": 0.157, "mean_absolute_difference_as_percent_of_the_mean_size": 15.4, "mean_absolute_difference_in_changes_between_members_as_percent_of_their_mean_size": 15.3}}}, {"quantity": "the level 0/−1, in eV over the valence edge of Si₀.₂₅Ge₀.₇₅", "methods_and_checks": ["Plane-wave PAW DFT, with waves that fade out about a cutoff of 510 eV and end at 561, the one k-point (¼, ¼, ¼) and 0.01 eV of Gaussian smearing. The meta-GGA r²SCAN and the screened hybrid HSE06 each relaxed all the atoms, at a fixed lattice. Each cell is a periodic stack of 200 to 350 atoms or so, and a charge's images are corrected for in a model of layered dielectrics. Each charge has the lowest form that a search found near that site with the charge kept at the defect. Where a level lies outside the stack's gap, one of its charges is only metastable, and may lie several eV over a form that gives its carrier to the bands. A layer's band edges are calculated apart, in the same functional on a k-mesh, and lined up by the potential at its inner atoms. They are the bulk material's, and lack a thin layer's confinement, though a monolayer's are those of the lone sheet. A crystal's have r²SCAN's shift from spin–orbit coupling, which nothing else has, and a glass's lie in the tails of its bands. Against 10 measured levels of dangling bonds at Si and SiC under SiO₂, HSE06 was 0.58 eV off on average (28% of the gap). That failed our check, as it did no better between like cases than predicting no change. On Si its +1/0 levels were on average 0.31 eV too low (28%), and its 0/−1 levels 0.13 eV too high (12%). On SiC those of a C adatom over a second-layer C, which may not be the measured centre, were 2.01 eV too high (62%). Against 46 measured levels of main-group defects in bulk crystals, placed in the middle of such stacks' channels, HSE06 gave a value for 43, and was 0.13 eV off on average (7% of the gap). That missed our marks, but beat predicting no change between like cases. Against 24 measured levels of transition metals placed likewise, HSE06 was 0.18 eV off on average (13% of the gap). That passed our check. Against 9 measured levels in insulators, which are less surely assigned, HSE06 gave a value for 7, and was 0.54 eV off on average (8% of the insulator's calculated gap), mostly too low. That missed our marks, but beat predicting no change between like cases. Against 36 measured valence offsets at insulators, HSE06 was 0.73 eV off on average (36% of their size), mostly too low. That missed our marks, but beat predicting no change between like cases. HSE06's isotropic hyperfine couplings were a median of 22% from 9 measured ones. That missed our marks, but beat predicting no change between like cases. On SiO₂ on relaxed Si₀.₂₅Ge₀.₇₅(001): The alloy's order has two planes of pure Ge and two of half Ge in turn, which a trend with depth will follow."], "members": [{"member": "in charge 0, 8.6 Å into the Si₀.₂₅Ge₀.₇₅ from interface 1, relaxed Si₀.₂₅Ge₀.₇₅(001) under SiO₂; in charge −1, 7.8 Å into the Si₀.₂₅Ge₀.₇₅ from interface 1, relaxed Si₀.₂₅Ge₀.₇₅(001) under SiO₂ (started beside Ge63)", "note": "In HSE06 these two charges are never the lowest together.", "HSE06": 0.1, "TASK": 0.06, "r²SCAN": -0.02}, {"member": "in charge 0, 3.3 Å into the Si₀.₂₅Ge₀.₇₅ from interface 1, relaxed Si₀.₂₅Ge₀.₇₅(001) under SiO₂; in charge −1, 6.8 Å into the Si₀.₂₅Ge₀.₇₅ from interface 1, relaxed Si₀.₂₅Ge₀.₇₅(001) under SiO₂ (started beside Ge83)", "note": "In HSE06 these two charges are never the lowest together. In HSE06's charge 0 one of the stack's own H atoms has left its bond (Ge100–H107), which makes another defect. Its energy and levels include that reaction.", "HSE06": 0.29, "HISS": 0.58, "TASK": 0.31, "r²SCAN": 0.15}, {"member": "in charge 0, 1.3 Å into the Si₀.₂₅Ge₀.₇₅ from interface 1, relaxed Si₀.₂₅Ge₀.₇₅(001) under SiO₂; in charge −1, 1.1 Å into the Si₀.₂₅Ge₀.₇₅ from interface 1, relaxed Si₀.₂₅Ge₀.₇₅(001) under SiO₂ (started beside O179)", "note": "In HSE06 these two charges are never the lowest together.", "HSE06": 0.07, "HISS": 0.32, "TASK": -0.07, "r²SCAN": -0.12}, {"member": "in charge 0, 1.1 Å into the Si₀.₂₅Ge₀.₇₅ from interface 1, relaxed Si₀.₂₅Ge₀.₇₅(001) under SiO₂; in charge −1, 0.8 Å into the Si₀.₂₅Ge₀.₇₅ from interface 1, relaxed Si₀.₂₅Ge₀.₇₅(001) under SiO₂ (started beside Ge95)", "note": "In HSE06 these two charges are never the lowest together.", "TASK": 0.04, "r²SCAN": 0.03}, {"member": "in charge 0, 1.1 Å into the Si₀.₂₅Ge₀.₇₅ from interface 1, relaxed Si₀.₂₅Ge₀.₇₅(001) under SiO₂; in charge −1, 0.8 Å into the Si₀.₂₅Ge₀.₇₅ from interface 1, relaxed Si₀.₂₅Ge₀.₇₅(001) under SiO₂ (started beside O143)", "note": "In HSE06 these two charges are never the lowest together.", "TASK": 0.09, "r²SCAN": 0.03}, {"member": "in charge 0, 1.4 Å into the amorphous SiO₂ from interface 1, relaxed Si₀.₂₅Ge₀.₇₅(001) under SiO₂; in charge −1, 1.9 Å into the amorphous SiO₂ from interface 1, relaxed Si₀.₂₅Ge₀.₇₅(001) under SiO₂ (started beside O154)", "note": "In HSE06's charge −1 the defect's rebonding has left Ge100 short of a bond, about 4 Å away and 1.0 Å into the Si₀.₂₅Ge₀.₇₅ from interface 1, relaxed Si₀.₂₅Ge₀.₇₅(001) under SiO₂. A carrier on such an atom counts as staying at the defect, but the place given and the model of the images don't follow it there. In HSE06's charge +1, 0 and −1 one of the stack's own H atoms has left its bond (Ge100–H107) to form H₂, which makes another defect. Its energy and levels include that reaction.", "HSE06": 0.45, "HISS": 0.72, "TASK": 0.3, "r²SCAN": 0.22}, {"member": "in charge 0, 5.7 Å into the amorphous SiO₂ from interface 2, relaxed Si₀.₂₅Ge₀.₇₅(001) under SiO₂; in charge −1, 5.1 Å into the amorphous SiO₂ from interface 1, relaxed Si₀.₂₅Ge₀.₇₅(001) under SiO₂ (started beside O153)", "note": "In HSE06 these two charges are never the lowest together. Its own record counts from the other face of Si₀.₂₅Ge₀.₇₅, whose edge differs by +0.04 eV in HSE06.", "HSE06": -0.44, "HISS": -0.17, "TASK": -0.78, "r²SCAN": -0.67}]}, {"quantity": "the level +1/−1, in eV over the valence edge of Si₀.₂₅Ge₀.₇₅", "methods_and_checks": ["Plane-wave PAW DFT, with waves that fade out about a cutoff of 510 eV and end at 561, the one k-point (¼, ¼, ¼) and 0.01 eV of Gaussian smearing. The meta-GGA r²SCAN and the screened hybrid HSE06 each relaxed all the atoms, at a fixed lattice. Each cell is a periodic stack of 200 to 350 atoms or so, and a charge's images are corrected for in a model of layered dielectrics. Each charge has the lowest form that a search found near that site with the charge kept at the defect. Where a level lies outside the stack's gap, one of its charges is only metastable, and may lie several eV over a form that gives its carrier to the bands. A layer's band edges are calculated apart, in the same functional on a k-mesh, and lined up by the potential at its inner atoms. They are the bulk material's, and lack a thin layer's confinement, though a monolayer's are those of the lone sheet. A crystal's have r²SCAN's shift from spin–orbit coupling, which nothing else has, and a glass's lie in the tails of its bands. Against 10 measured levels of dangling bonds at Si and SiC under SiO₂, HSE06 was 0.58 eV off on average (28% of the gap). That failed our check, as it did no better between like cases than predicting no change. On Si its +1/0 levels were on average 0.31 eV too low (28%), and its 0/−1 levels 0.13 eV too high (12%). On SiC those of a C adatom over a second-layer C, which may not be the measured centre, were 2.01 eV too high (62%). Against 46 measured levels of main-group defects in bulk crystals, placed in the middle of such stacks' channels, HSE06 gave a value for 43, and was 0.13 eV off on average (7% of the gap). That missed our marks, but beat predicting no change between like cases. Against 24 measured levels of transition metals placed likewise, HSE06 was 0.18 eV off on average (13% of the gap). That passed our check. Against 9 measured levels in insulators, which are less surely assigned, HSE06 gave a value for 7, and was 0.54 eV off on average (8% of the insulator's calculated gap), mostly too low. That missed our marks, but beat predicting no change between like cases. Against 36 measured valence offsets at insulators, HSE06 was 0.73 eV off on average (36% of their size), mostly too low. That missed our marks, but beat predicting no change between like cases. HSE06's isotropic hyperfine couplings were a median of 22% from 9 measured ones. That missed our marks, but beat predicting no change between like cases. On SiO₂ on relaxed Si₀.₂₅Ge₀.₇₅(001): The alloy's order has two planes of pure Ge and two of half Ge in turn, which a trend with depth will follow."], "members": [{"member": "in charge +1, 8.6 Å into the Si₀.₂₅Ge₀.₇₅ from interface 1, relaxed Si₀.₂₅Ge₀.₇₅(001) under SiO₂; in charge −1, 7.8 Å into the Si₀.₂₅Ge₀.₇₅ from interface 1, relaxed Si₀.₂₅Ge₀.₇₅(001) under SiO₂ (started beside Ge63)", "HISS": 0.57, "TASK": 0.26, "r²SCAN": 0.17}, {"member": "in charge +1, 3.5 Å into the Si₀.₂₅Ge₀.₇₅ from interface 1, relaxed Si₀.₂₅Ge₀.₇₅(001) under SiO₂; in charge −1, 6.8 Å into the Si₀.₂₅Ge₀.₇₅ from interface 1, relaxed Si₀.₂₅Ge₀.₇₅(001) under SiO₂ (started beside Ge83)", "note": "In HSE06's charge 0 one of the stack's own H atoms has left its bond (Ge100–H107), which makes another defect. Its energy and levels include that reaction.", "HSE06": 0.39, "HISS": 0.61, "TASK": 0.28, "r²SCAN": 0.2}, {"member": "in charge +1, 1.5 Å into the Si₀.₂₅Ge₀.₇₅ from interface 1, relaxed Si₀.₂₅Ge₀.₇₅(001) under SiO₂; in charge −1, 1.1 Å into the Si₀.₂₅Ge₀.₇₅ from interface 1, relaxed Si₀.₂₅Ge₀.₇₅(001) under SiO₂ (started beside O179)", "HSE06": 0.19, "HISS": 0.38, "TASK": 0.04, "r²SCAN": -0.01}, {"member": "in charge +1, 1.5 Å into the Si₀.₂₅Ge₀.₇₅ from interface 1, relaxed Si₀.₂₅Ge₀.₇₅(001) under SiO₂; in charge −1, 0.8 Å into the Si₀.₂₅Ge₀.₇₅ from interface 1, relaxed Si₀.₂₅Ge₀.₇₅(001) under SiO₂ (started beside Ge95)", "HISS": 0.43, "TASK": 0.01, "r²SCAN": 0.02}, {"member": "in charge +1, 0.6 Å into the Si₀.₂₅Ge₀.₇₅ from interface 1, relaxed Si₀.₂₅Ge₀.₇₅(001) under SiO₂; in charge −1, 0.8 Å into the Si₀.₂₅Ge₀.₇₅ from interface 1, relaxed Si₀.₂₅Ge₀.₇₅(001) under SiO₂ (started beside O143)", "HSE06": 0.26, "HISS": 0.45, "TASK": 0.06, "r²SCAN": 0.05}, {"member": "in charge +1, 5.4 Å into the amorphous SiO₂ from interface 1, relaxed Si₀.₂₅Ge₀.₇₅(001) under SiO₂; in charge −1, 5.1 Å into the amorphous SiO₂ from interface 1, relaxed Si₀.₂₅Ge₀.₇₅(001) under SiO₂ (started beside O153)", "note": "Its own record counts from the other face of Si₀.₂₅Ge₀.₇₅, whose edge differs by +0.04 eV in HSE06.", "HSE06": 0.22, "HISS": 0.39, "TASK": -0.16, "r²SCAN": -0.07}]}, {"quantity": "the formation energy of charge −1, in eV, with atoms exchanged with their elements and the Fermi level at the valence edge of Si₀.₂₅Ge₀.₇₅", "methods_and_checks": ["Plane-wave PAW DFT, with waves that fade out about a cutoff of 510 eV and end at 561, the one k-point (¼, ¼, ¼) and 0.01 eV of Gaussian smearing. The meta-GGA r²SCAN and the screened hybrid HSE06 each relaxed all the atoms, at a fixed lattice. Each cell is a periodic stack of 200 to 350 atoms or so, and a charge's images are corrected for in a model of layered dielectrics. Each charge has the lowest form that a search found near that site with the charge kept at the defect. Where a level lies outside the stack's gap, one of its charges is only metastable, and may lie several eV over a form that gives its carrier to the bands. A layer's band edges are calculated apart, in the same functional on a k-mesh, and lined up by the potential at its inner atoms. They are the bulk material's, and lack a thin layer's confinement, though a monolayer's are those of the lone sheet. A crystal's have r²SCAN's shift from spin–orbit coupling, which nothing else has, and a glass's lie in the tails of its bands. Against 10 measured levels of dangling bonds at Si and SiC under SiO₂, HSE06 was 0.58 eV off on average (28% of the gap). That failed our check, as it did no better between like cases than predicting no change. On Si its +1/0 levels were on average 0.31 eV too low (28%), and its 0/−1 levels 0.13 eV too high (12%). On SiC those of a C adatom over a second-layer C, which may not be the measured centre, were 2.01 eV too high (62%). Against 46 measured levels of main-group defects in bulk crystals, placed in the middle of such stacks' channels, HSE06 gave a value for 43, and was 0.13 eV off on average (7% of the gap). That missed our marks, but beat predicting no change between like cases. Against 24 measured levels of transition metals placed likewise, HSE06 was 0.18 eV off on average (13% of the gap). That passed our check. Against 9 measured levels in insulators, which are less surely assigned, HSE06 gave a value for 7, and was 0.54 eV off on average (8% of the insulator's calculated gap), mostly too low. That missed our marks, but beat predicting no change between like cases. Against 36 measured valence offsets at insulators, HSE06 was 0.73 eV off on average (36% of their size), mostly too low. That missed our marks, but beat predicting no change between like cases. HSE06's isotropic hyperfine couplings were a median of 22% from 9 measured ones. That missed our marks, but beat predicting no change between like cases. On SiO₂ on relaxed Si₀.₂₅Ge₀.₇₅(001): The alloy's order has two planes of pure Ge and two of half Ge in turn, which a trend with depth will follow."], "members": [{"member": "7.8 Å into the Si₀.₂₅Ge₀.₇₅ from interface 1, relaxed Si₀.₂₅Ge₀.₇₅(001) under SiO₂ (started beside Ge63)", "HSE06": 1.85, "HISS": 2.14, "r²SCAN": 1.63}, {"member": "6.8 Å into the Si₀.₂₅Ge₀.₇₅ from interface 1, relaxed Si₀.₂₅Ge₀.₇₅(001) under SiO₂ (started beside Ge83)", "note": "In HSE06's charge 0 one of the stack's own H atoms has left its bond (Ge100–H107), which makes another defect. Its energy and levels include that reaction.", "HSE06": 1.85, "HISS": 2.16, "r²SCAN": 1.62}, {"member": "1.1 Å into the Si₀.₂₅Ge₀.₇₅ from interface 1, relaxed Si₀.₂₅Ge₀.₇₅(001) under SiO₂ (started beside O179)", "HSE06": 1.35, "HISS": 1.55, "r²SCAN": 1.09}, {"member": "0.8 Å into the Si₀.₂₅Ge₀.₇₅ from interface 1, relaxed Si₀.₂₅Ge₀.₇₅(001) under SiO₂ (started beside Ge95)", "HSE06": 1.23, "HISS": 1.46, "r²SCAN": 0.95}, {"member": "0.8 Å into the Si₀.₂₅Ge₀.₇₅ from interface 1, relaxed Si₀.₂₅Ge₀.₇₅(001) under SiO₂ (started beside O143)", "HSE06": 1.23, "HISS": 1.46, "r²SCAN": 0.94}, {"member": "1.9 Å into the amorphous SiO₂ from interface 1, relaxed Si₀.₂₅Ge₀.₇₅(001) under SiO₂ (started beside O154)", "note": "In HSE06's charge −1 the defect's rebonding has left Ge100 short of a bond, about 4 Å away and 1.0 Å into the Si₀.₂₅Ge₀.₇₅ from interface 1, relaxed Si₀.₂₅Ge₀.₇₅(001) under SiO₂. A carrier on such an atom counts as staying at the defect, but the place given and the model of the images don't follow it there. In HSE06's charge +1, 0 and −1 one of the stack's own H atoms has left its bond (Ge100–H107) to form H₂, which makes another defect. Its energy and levels include that reaction.", "HSE06": 1.45, "HISS": 1.77, "r²SCAN": 1.13}, {"member": "5.1 Å into the amorphous SiO₂ from interface 1, relaxed Si₀.₂₅Ge₀.₇₅(001) under SiO₂ (started beside O153)", "note": "Its own record counts from the other face of Si₀.₂₅Ge₀.₇₅, whose edge differs by +0.04 eV in HSE06.", "HSE06": 1.96, "HISS": 2.19, "r²SCAN": 1.64}], "agreement": {"margin": 0.05, "all methods": {"on_each_member's_sign": {"agree": 7, "disagree": 0}, "on_each_pair's_order": {"agree": 16, "disagree": 0, "too_close_to_tell": 5}}, "HISS against HSE06": {"on_each_member's_sign": {"agree": 7, "disagree": 0}, "on_each_pair's_order": {"agree": 17, "disagree": 0, "too_close_to_tell": 4}, "mean_difference": 0.259, "mean_absolute_difference_as_percent_of_the_mean_size": 16.6, "mean_absolute_difference_in_changes_between_members_as_percent_of_their_mean_size": 14.8}, "r²SCAN against HSE06": {"on_each_member's_sign": {"agree": 7, "disagree": 0}, "on_each_pair's_order": {"agree": 16, "disagree": 0, "too_close_to_tell": 5}, "mean_difference": -0.274, "mean_absolute_difference_as_percent_of_the_mean_size": 17.6, "mean_absolute_difference_in_changes_between_members_as_percent_of_their_mean_size": 13.0}}}]}